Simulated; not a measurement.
{"formula": "YbS", "space_group": "Fm-3m", "property": "surface energy and work function", "of": {"face": "(1 1 0)", "termination": "half a plane of YbS, with YbS at 1.96 Å beneath it as cut"}, "method": {"name": "r²SCAN on a slab", "program": "dft", "known_error": "In our r²SCAN tests, work functions were 0.2 eV too low on average and up to 0.7 (37 faces of 16 crystals), and five elements' mean surface energies within 21% of measurement; compounds' are untested."}, "notes": ["The surface stress is rough: in our test on one face of a metal, it went from 0.8 to 1.9 N/m with the mesh and the thickness.", "The cut leaves half of one plane on each side, and a face that ends in a whole plane can have very different values.", "The cut breaks 18.3 Yb–S (2.78 Å) bonds per nm², for the two new faces together.", "The slab is bare and stoichiometric. A learned potential (PET-OMat) chose its cut and starting positions, from which r²SCAN relaxed it. A reconstruction may have been missed, and no other thickness was tried.", "The values leave out spin–orbit coupling.", "The remaining notes are on the crystal's structure and ground state.", "r²SCAN binds trivalent Yb too weakly, by about 0.6 eV for each Yb atom beyond its usual error, and divalent YbCl₂ by 0.4, in our tests against measurement."], "caution": "The crystal's structure or ground state is in some doubt; see the notes after the results.", "structure": {"cell": {"a": 5.558}, "sites": [["Yb", "4a", 0, 0, 0], ["S", "4b", 0.5, 0.5, 0.5]], "relaxed_in": "r²SCAN", "starting_structure": "a measured one from the Crystallography Open Database", "slab": {"atoms": 32, "thickness_A": 15.7, "surface_cell": {"a": 5.56, "b": 7.86, "gamma": 90.0}}}, "values": {"surface_energy_J_per_m2": 1.02, "work_function_eV": 2.37, "tensile_surface_stress_averaged_over_directions_N_per_m": 0.4, "outer_atoms_move_out_from_slab_middle_A": {"Yb": -0.18, "S": 0.01}}, "ground_state": {"method": "r²SCAN", "program": "dft", "energy_above_hull_meV_per_atom": 0, "magnetic_order": "none"}, "notes_on_the_results": {"notes": ["Another cut of this face gives 1.21 J/m².", "The remaining notes are on the crystal's structure and ground state.", "Its volume ends 6% smaller than in the measured structure from which it began, which is beyond the usual error.", "r²SCAN puts ytterbium's filled 4f states too high, which often closes a gap. In that functional the crystal's electrons nearly fill whole bands, so the real one may well be a semiconductor.", "Spin–orbit coupling takes the ground state's density of states at the Fermi level from 0.51 to 1.00 per eV per atom. So large a change may come from a sharp peak, and is then unreliable."]}, "run_times": {"this_property": ["The learned potential PET-OMat, first guess at the structure, which DFT may not use (2 atoms): 17 s on 4 vCPUs (Intel Xeon).", "The learned potential PET-OMat, screening and relaxations of candidate slabs, 3 runs (at most 112 atoms): from 14 s (1 face) to 37 s (7 faces) on 16 vCPUs, summing to 66 s.", "r²SCAN relaxation in a fixed cell, 5 runs (cell with vacuum): from 15 s (10 atoms, 100 k-points, 5 steps) to 42 s (20 atoms, 60 k-points, 5 steps) on 16 vCPUs (Intel Xeon), summing to 2.3 min.", "r²SCAN single point, 7 runs: from 27 s (2 atoms, 4,704 k-points) to 80 s (4 atoms, 2,310 k-points) on 4 vCPUs (Intel Xeon), summing to 5.7 min.", "r²SCAN single point, 3 runs (cell with vacuum): from 31 s (16 atoms, 140 k-points) to 38 s (32 atoms, 70 k-points) on 16 vCPUs (Intel Xeon), summing to 1.7 min.", "Together these used 1.8 vCPU-hours.", "These runs were for 5 cuts of its faces together."]}}